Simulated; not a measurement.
{"formula": "LaCu6Ga6", "space_group": "Immm", "property": "plasma frequency and Fermi velocity", "method": {"name": "r²SCAN", "program": "The DFT code and BoltzTraP2 26.3.1", "known_error": "In our tests on 28 metals, its plasma frequencies missed the measured ones by 13% in the median and were mostly too high, most of all in the magnets Fe and FeSn, at 1.7 and 2.6 times the measured."}, "notes": ["BoltzTraP2 interpolated the bands from 439 irreducible k-points. The sums over the Fermi surface are at 300 K, without spin–orbit coupling. The plasma frequency is Drude's, unscreened. All electrons are taken to have one mean free path λ, which isn't calculated. Correlations that make electrons heavier are left out."], "values": {"plasma_frequency_eV": 5.32, "rms_fermi_velocity_1e5_m_per_s": 8.37, "resistivity_times_mean_free_path_1e-16_ohm_m2": 15.1, "lowest_plasma_frequency_eV": 4.87, "highest_plasma_frequency_eV": 6.09, "resistivity_times_mean_free_path_along_best_axis_1e-16_ohm_m2": 11.5, "resistivity_times_mean_free_path_along_worst_axis_1e-16_ohm_m2": 18.3}, "structure": {"cell": {"a": 5.105, "b": 8.614, "c": 8.79}, "sites": [["La", "2a", 0, 0, 0], ["Cu", "4h", 0, 0.2628, 0.5], ["Cu", "8k", 0.25, 0.25, 0.25], ["Ga", "4g", 0, 0.3496, 0], ["Ga", "4i", 0, 0, 0.3516], ["Ga", "4j", 0.5, 0, 0.2081]], "relaxed_in": "r²SCAN", "starting_structure": "a calculated one from the Alexandria database"}, "ground_state": {"method": "r²SCAN", "program": "dft", "energy_above_hull_meV_per_atom": 25, "magnetic_order": "none"}, "notes_on_the_results": {"notes": ["The plasma frequency is 6.09 eV along a, 4.91 along c and 4.87 along b, with a root mean square of 5.32. On their own k-mesh, these sums have 0.23 states per eV and atom at the Fermi level.", "The resistivity times λ is 11.5 × 10⁻¹⁶ Ω m² along a, 17.5 along c and 18.3 along b, with a harmonic mean of 15.1."]}, "run_times": {"this_property": ["r²SCAN single point with band energies, 5 runs (13 atoms, 256 k-points): from 11 s (bands at 72 k-points) to 27 s (bands at 320 k-points) on 16 vCPUs (AMD EPYC), summing to 1.7 min.", "BoltzTraP2, band interpolation and Boltzmann transport, 3 runs (13 atoms, 6 bands): from 8 s (72 irreducible k-points) to 9 s (439 irreducible k-points) on 4 vCPUs (AMD EPYC), summing to 25 s.", "Together these used 28 vCPU-minutes."]}}